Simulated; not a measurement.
{"material": "amorphous Sn₇₅Zn₁₄In₁₁ oxide", "nominal_atomic_percent": {"In": 3.92, "O": 64.35, "Sn": 26.74, "Zn": 4.99}, "how_its_cells_were_made": "The learned potential PET-MAD-S 1.6 cooled 6 melts of about 101 atoms (starting temperature 3400 to 3800 K) at 75 to 84 K/ps, with its pressure corrected to DFT's, to 45% of their starting temperature, and then to 300 K in a few ps. VASP, in r²SCAN+rVV10 without spin, then relaxed each glass's atoms and volume at 0 K. Springs kept the hot anions from pairing. So fast a quench leaves more disorder than a real glass has, and the composition may really crystallise or unmix.", "cells": 6, "density": {"method": "The volume that VASP's r²SCAN+rVV10 gave after the learned potential's quench.", "known_error": "It was 4% from the measured density (root mean square) in 45 oxide glasses and dense films.", "g_per_cm3": 6.59}, "thermal_conductivity": {"method": "Calculated by the harmonic theory of Allen and Feldman, in r²SCAN+rVV10 without spin, by our plane-wave PAW DFT code. That relaxed each cell's atoms again at its volume, to 0.003 eV/Å, and found its force constants by perturbation theory, at 500 eV and Γ. They were interpolated to 4×4×4 wavevectors, with the long-ranged forces of the Born charges. A mode's diffusivity sums its couplings to the others by the heat flux, and we gave that sum's delta function a Gaussian's standard deviation of 1 to 1.1 meV, which is four spacings of the lower half of the modes. The modes have Bose–Einstein statistics, and the structure is frozen at every temperature. Anharmonicity, the long free paths of sound waves, any electrons' heat and a film's interfaces are left out.", "known_error": "It usually reads low, and it failed its check on films. For about 55 bulk oxide glasses at room temperature, it gave a median 0.8 of the measured value, and 0.65 to 1.1 for eight in ten. About a quarter of those were measured as diffusivities, which we multiplied by our own heat capacities. For 19 oxide and nitride films the median was 0.8 too, but that range was 0.5 to 1.6, and it predicted the changes between one laboratory's films no better than assuming none. In–Zn and In–Ga–Zn oxides read 0.45 to 0.75, and no oxide of Hf or Zr could be checked. Other temperatures are nearly unchecked, and the cold values can be much lower still, as Si₃N₄'s was at 100 K.", "numerical_tests": "In tests on three to fourteen oxide cells each, other k-points, a higher cutoff or HSE06 moved the value at 300 K by under 2%. Twice the atoms moved Al₂O₃'s by 2%, and SiO₂'s by −1 ± 8%. VASP's force constants, with our own sum, agreed within 3% in two cells.", "at_300_k_w_per_m_k": 0.829, "its_standard_error_over_the_cells": 0.01, "by_cell_at_300_k_w_per_m_k": {"1": 0.806, "2": 0.815, "3": 0.823, "4": 0.891, "5": 0.801, "6": 0.84}, "thermal_diffusivity_at_300_k_mm2_per_s": 0.33, "by_temperature_w_per_m_k": {"100 K": 0.449, "150 K": 0.599, "200 K": 0.704, "250 K": 0.778, "300 K": 0.829, "400 K": 0.893, "500 K": 0.928, "600 K": 0.949}}, "minimum_thermal_conductivity": {"method": "Cahill and Pohl's formula, for comparison, with the speeds of sound from Voigt's averages of VASP's r²SCAN+rVV10 elastic constants. For those a learned potential proposed how the ions follow a strain.", "known_error": "For about 75 oxides and nitrides, the value at 300 K was a median 1.0 times the measured one, and 0.7 to 1.6 for eight in ten. Such cells' Young's moduli average about a fifth under the measured ones, so the speeds are probably a tenth low.", "longitudinal_and_transverse_speeds_km_per_s": [5.28, 2.7], "at_300_k_w_per_m_k": 0.97, "at_high_temperature_w_per_m_k": 1.1}, "thermodynamics": {"method": "Our harmonic sums over the same r²SCAN+rVV10 modes of our DFT code, at constant volume.", "known_error": "They weren't checked against measurements. They leave out anharmonicity, expansion, the glass transition and the configurational entropy.", "heat_capacity_j_per_g_k": {"100 K": 0.162, "150 K": 0.24, "200 K": 0.302, "250 K": 0.348, "300 K": 0.381, "400 K": 0.424, "500 K": 0.448, "600 K": 0.463}, "vibrational_entropy_at_300_k_j_per_k_and_mole_of_atoms": 20.2, "zero_point_energy_mev_per_atom": 67.0}, "vibrations": {"method": "Our sums over the same harmonic r²SCAN+rVV10 modes and Allen–Feldman diffusivities of our DFT code, with the cells pooled. A participation ratio is 1 where all atoms share a mode's energy equally.", "known_error": "They weren't checked against measurements. In four cells of various glasses, VASP's wavenumbers agreed within about 5 cm⁻¹ (root mean square). So small a cell describes the lowest band poorly, and overstates a localised mode's participation ratio.", "columns": ["per cent of the modes", "their mean diffusivity in mm²/s", "per cent of the conductivity at 300 K", "their mean participation ratio at Γ", "per cent of the infrared intensity at Γ, by the Born charges of every cell"], "by_wavenumber_per_cm": {"0 to 50": [1.4, 1.018, 5.6, 0.16, 0.2], "50 to 100": [7.5, 0.509, 15.0, 0.27, 1.1], "100 to 150": [10.5, 0.437, 17.7, 0.31, 1.8], "150 to 200": [9.9, 0.404, 14.9, 0.37, 4.6], "200 to 250": [9.8, 0.327, 11.6, 0.4, 6.5], "250 to 300": [8.1, 0.256, 7.2, 0.39, 8.4], "300 to 350": [6.2, 0.226, 4.6, 0.32, 9.4], "350 to 400": [5.3, 0.198, 3.2, 0.25, 10.0], "400 to 450": [5.7, 0.225, 3.6, 0.25, 9.6], "450 to 500": [6.4, 0.249, 4.2, 0.28, 11.8], "500 to 550": [6.4, 0.263, 4.1, 0.28, 12.8], "550 to 600": [5.9, 0.254, 3.3, 0.25, 8.3], "600 to 650": [5.1, 0.24, 2.4, 0.22, 5.9], "650 to 700": [4.9, 0.186, 1.6, 0.18, 4.5], "700 to 750": [4.2, 0.124, 0.8, 0.12, 3.1], "750 to 800": [2.1, 0.055, 0.2, 0.06, 1.1], "800 to 850": [0.6, 0.013, 0.0, 0.02, 0.7], "850 to 900": [0.1, 0.004, 0.0, 0.01, 0.1]}}, "dielectric_response": {"method": "Perturbation theory in r²SCAN+rVV10 by our DFT code, on a shifted 2×2×2 mesh, with the ions' part from the harmonic modes at Γ. One soft mode can dominate that part in a cell, so these are medians over every cell.", "known_error": "These weren't themselves checked against measurements. In 356 oxide cells both constants were a median 2% above those of a method in VASP, whose static constant erred by about 25% against measured oxides. That one was 1.6 to 1.8 times too high for five of nine films with much La or Zr, and only 0.4 to 0.6 of the four highest measured constants, those of Nb₂O₅, SrTa₂O₆, LaLuO₃ and a bismuth borate.", "electronic_dielectric_constant": 4.37, "static_dielectric_constant": 15.7, "mean_born_charges_e": {"In": 3.37, "O": -2.09, "Sn": 4.11, "Zn": 2.25}}, "run_times": ["r²SCAN+rVV10 relaxation, perturbation theory with a field and Allen–Feldman sums in our DFT code, 6 runs (101 atoms): 592 to 844 s each on 16 vCPUs (AMD EPYC)."]}